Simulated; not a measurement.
{"formula": "Pt2Si3", "space_group": "P6_3/mmc", "property": "core-level shift in X-ray photoemission", "of": {"line": "Pt 4f", "reference": "platinum, in space group 225"}, "method": {"name": "r²SCAN without spin–orbit coupling, with a core electron lifted to the Fermi level on one atom in a supercell of 90 atoms, and the valence electrons relaxed (ΔSCF). Our own script subtracts the reference crystal's result", "program": "VASP 6.6.1", "known_error": "In our tests on 43 lines of metals it missed the measured shifts by 0.3 eV on average, and Pd's and Pt's in intermetallics were about 0.6 too high."}, "notes": ["A positive shift is a higher binding energy than the reference's. The initial-state part is from the level's depth in the ground state, and the screening part is positive where the hole is screened less well than in the reference. Satellites, vibrations and surfaces are left out.", "The level's depth is from the crystal's own cell, and the screening part from two runs of the supercell with the same settings, with the hole and without. There the hole's atom is a species of its own, and the others may have softer PAW files.", "The reference was calculated at its measured structure."], "values": {"binding_energy_from_the_fermi_level_eV": 73.15, "binding_energy_shift_eV": 2.08, "initial_state_part_eV": 1.3, "screening_part_eV": 0.78, "counted_from": "the Fermi level", "reference_counted_from": "the Fermi level"}, "structure": {"cell": {"a": 3.91, "c": 12.011}, "sites": [["Pt", "4f", "1/3", "2/3", 0.1369], ["Si", "2b", 0, 0, 0.25], ["Si", "4f", "1/3", "2/3", 0.5648]], "relaxed_in": "r²SCAN", "starting_structure": "a calculated one from the Materials Project"}, "ground_state": {"method": "r²SCAN", "program": "our DFT code", "energy_above_hull_meV_per_atom": 17, "magnetic_order": "none"}, "run_times": {"this_property": ["VASP, r²SCAN ground state with its core levels, 2 runs: 17 s (1 atom, 24×24×24 k-mesh) and 52 s (10 atoms, 676 k-points) on 16 vCPUs (AMD EPYC).", "VASP, r²SCAN ΔSCF core-level binding energy from a ground state and a core-hole run, 2 runs: 4.8 min (27 atoms, 4×4×4 k-mesh) and 13 min (90 atoms, 3×3×3 k-mesh) on 16 vCPUs (AMD EPYC).", "Together these used 5.1 vCPU-hours.", "Its runs, timed or not, include those on its reference."]}}